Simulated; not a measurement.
{"formula": "Cu4Zn2Ga3", "space_group": "C2/m", "property": "optical response and colour of a metal", "method": {"name": "r²SCAN", "program": "dft", "known_error": "In our tests on 21 metals, its reflectance near 633 nm missed the measured one by 4 percentage points in the median, but by 19 to 28 in copper, TiN and AuAl₂, and in an earlier test by 38 in VN."}, "notes": ["The spectrum is that of independent particles, without local fields or spin–orbit coupling. The free electrons' damping isn't calculated, but taken as 0.1 eV. The transitions between bands are smeared by 0.1 eV, and their lifetimes, which would smooth peaks and dips, are left out.", "A reflectance is a flat surface's at normal incidence, and the colour is that of its mirror reflection in daylight. They and ε are means over polarisations. The film is free-standing and has that mean ε, and the sunlight is AM1.5G. The sphere is far smaller than the wavelength, and a value for a range is a mean over photon energy.", "r²SCAN puts the filled d bands of Cu too high, so any transitions from them begin too low, in a true metal by some tenths of an eV.", "The lowest plasmon is taken as the first energy at which ε₁ rises through zero with an ε₂ under 2, or under 5 if that zero is sharp. The strongest peak of energy loss can lie far higher. Over 8 eV ε₁ often grazes zero, so the plasmon can be many eV wide, and another zero could have counted. Its energy hasn't been tested against measurement."], "values": {"unscreened_plasma_energy_of_free_electrons_eV": 7.18, "least_unscreened_plasma_energy_over_polarisations_eV": 6.13, "polarisation_of_plasmon_and_onset": "in the direction in which the crystal conducts best", "lowest_plasmon_eV": 14.13, "interband_onset_eV": null, "reflectance_percent": {"450 nm": 62, "550 nm": 66, "633 nm": 68, "650 nm": 69}, "permittivity_at_633_nm": {"ε1": -11, "ε2": 18}, "interband_ε2": {"0.5 eV": 99, "0.75 eV": 55, "1 eV": 31, "1.25 eV": 23, "1.5 eV": 19, "2 eV": 18, "3 eV": 14, "5 eV": 5.6}, "plasmonic_quality_−ε1/ε2_at_633_nm": 0.64, "colour_CIELAB": {"L*": 85, "a*": 0, "b*": 3, "C*": 3}, "sunlight_absorbed_by_an_opaque_piece_percent": 25, "daylight_through_a_10_nm_film_percent": 22, "width_of_hyperbolic_range_eV": 0.0, "absorption_of_a_small_sphere_in_water_um2_per_um3": {"400 to 700 nm": 14, "700 to 1350 nm": 3.0}, "mean_interband_ε2_from_800_to_2500_nm": 40}, "structure": {"cell": {"a": 8.337, "b": 3.979, "c": 7.748, "beta": 90.45}, "sites": [["Cu", "4i", 0.0807, 0, 0.6295], ["Cu", "4i", 0.2786, 0, 0.8894], ["Zn", "4i", 0.4014, 0, 0.1837], ["Ga", "2a", 0, 0, 0], ["Ga", "4i", 0.3658, 0, 0.582]], "relaxed_in": "r²SCAN", "starting_structure": "a calculated one from the Alexandria database"}, "ground_state": {"method": "r²SCAN", "program": "dft", "energy_above_hull_meV_per_atom": 120, "magnetic_order": "none"}, "notes_on_the_results": {"notes": ["The free electrons' plasma energy is 7.18 eV (7.8 along b, 7.5 at 22° from a and 6.1 at 23° from c). The plasmon is given for light polarised in the direction in which the crystal conducts best. With the transitions between bands, the lowest plasmon lies at 14.13 eV, where that polarisation's ε₁ rises through zero and ε₂, with the free electrons' part, is 0.76.", "For light polarised in the direction in which the crystal conducts best, the ε₂ of the transitions between bands is already over 1 at 0.3 eV, the lowest energy that is looked at, so no onset is given. A clear window, in which it stays under 1 just above the plasmon, is looked for only where the plasmon lies under 5 eV.", "At 633 nm, by axis, ε is −20 + 19i at 33° from a, −11 + 12i along b and −2.9 + 23i at 33° from c. Depending on the polarisation, the reflectance runs from 58 to 76%, a contrast of 17 points by the unrounded values.", "The absorption of a small sphere of it in water has no strong, clear peak between 0.5 and 5 eV, but rises to 90 μm² per μm³ by 5 eV. The sphere's plasmon needs ε₁ near −3.5 and a small ε₂."]}, "run_times": {"this_property": ["r²SCAN single point with independent-particle optics (9 atoms, 540 k-points, 270-point k-mesh for the optics, 112 bands, k·p interpolation between the k-points): 44 s on 16 vCPUs (AMD EPYC)."]}}